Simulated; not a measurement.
{"formula": "BaAg2RuF8", "space_group": "P2/m", "property": "band gap and magnetic moments under pressure", "method": {"name": "r²SCAN, from cells of slightly less and more volume with the shape and atoms relaxed, at 0 K", "program": "dft", "known_error": "In our tests of r²SCAN on nine mostly stiff crystals without moments, the gap's dE/d ln V was on average 1.0 eV from the measured one and its dE/dP 7 meV per GPa, though a soft crystal's error per GPa can be many times that, and those tests say nothing of a magnet's slopes."}, "notes": ["The remaining notes are on the crystal's structure and ground state.", "r²SCAN can choose the wrong magnetic order, or give one to a crystal that really has none."], "caution": "The crystal's structure or ground state is in some doubt; see the notes after the results.", "values": {"gap_slope_with_pressure_meV_per_GPa": -37.6, "gap_slope_with_log_volume_eV": 1.32, "least_direct_gap_slope_with_log_volume_eV": 1.27, "log_moment_slope_with_log_volume": 0.18, "hydrostatic_bulk_modulus_GPa": 35.1}, "structure": {"cell": {"a": 4.468, "b": 7.69, "c": 5.519, "beta": 95.63}, "sites": [["Ag", "2i", 0, 0.253, 0], ["Ba", "1g", 0.5, 0, 0.5], ["Ru", "1h", 0.5, 0.5, 0.5], ["F", "2m", 0.0216, 0, 0.7555], ["F", "2n", 0.1402, 0.5, 0.2875], ["F", "4o", 0.3828, 0.3112, 0.7094]], "relaxed_in": "r²SCAN", "starting_structure": "a calculated one from the Alexandria database"}, "ground_state": {"method": "r²SCAN", "program": "dft", "energy_above_hull_meV_per_atom": 63, "band_gap_eV": 0.76, "magnetic_order": "antiferromagnetic", "kind_of_order_is_decided_in_this_method": false}, "notes_on_the_results": {"notes": ["With 2% less and more volume (steps of 0.02 in ln V), and the shape and atoms relaxed, in the same magnetic order, the pressure changes by +0.75 and −0.65 GPa, which is a bulk modulus of 35.1 GPa. Each 1% of volume changes a by 0.36%, b by 0.08% and c by 0.45%, and the angles too.", "The r²SCAN gap changes by −25 meV when squeezed and by +28 meV when stretched, so dE/d ln V is 1.32 eV and dE/dP is −37.6 meV per GPa.", "The least direct gap changes by −24 meV when squeezed and by +27 meV when stretched, so its dE/d ln V is 1.27 eV and its dE/dP is −36.2 meV per GPa.", "The integral of the spin density's size, which is 0.17 μB per atom, changes by −0.36% when squeezed and by +0.37% when stretched, so d ln m/d ln V is 0.18.", "The remaining notes are on the crystal's structure and ground state.", "The magnetic order is undecided, since the lowest states are too close to rank with confidence.", "The gap depends on the order: in r²SCAN and on the same k-points, another state, with a net moment of 2.0 μB per formula unit, has a gap that is 0.18 eV narrower.", "Without a U, the gap in r²SCAN of a compound with moments on an open d shell can be several times too narrow.", "The ground state leaves out spin–orbit coupling, which is strong on Ru, and can change or remove the moments, and with them the order and any gap."]}, "run_times": {"this_property": ["r²SCAN relaxation in a fixed cell, 9 runs (24 atoms, 120 k-points, spin-polarised): from 62 s (3 steps) to 1.8 min (4 steps) on 16 vCPUs (AMD EPYC), summing to 12 min.", "r²SCAN single point with band energies, 3 runs (24 atoms, 120 k-points, spin-polarised): from 41 s (bands at 44 k-points) to 50 s (bands at 39 k-points) on 16 vCPUs (AMD EPYC), summing to 2.3 min.", "Together these used 3.8 vCPU-hours."]}}